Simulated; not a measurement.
{"formula": "K2CdSiO4", "space_group": "Pca2_1", "property": "refractive index and optical absorption", "method": {"name": "r²SCAN by independent particles, moved to HSE06's gap, without excitons, local fields, phonons or spin–orbit coupling", "program": "dft", "known_error": "In our tests on 54 crystals with direct gaps over 1.2 eV, it missed the refractive index measured below the gap by 3% on average, while Abbe numbers were about a quarter too high, and absorption near the edge was often only half the measured."}, "notes": ["The remaining notes are on the crystal's structure and ground state.", "The gap in r²SCAN is typically 20 to 30% too narrow, by our tests."], "structure": {"cell": {"a": 11.236, "b": 5.611, "c": 15.979}, "sites": [["K", "4a", 0.0089, 0.0162, 0], ["K", "4a", 0.0145, 0.5009, 0.3814], ["K", "4a", 0.2345, 0.5591, 0.7562], ["K", "4a", 0.2417, 0.0433, 0.6219], ["Cd", "4a", 0.0123, 0.5151, 0.1301], ["Cd", "4a", 0.243, 0.0413, 0.8776], ["Si", "4a", 0.0105, 0.0255, 0.251], ["Si", "4a", 0.233, 0.5195, 0.5093], ["O", "4a", -0.0068, 0.2649, 0.742], ["O", "4a", 0.0292, 0.8533, 0.6615], ["O", "4a", 0.0786, 0.8934, 0.8272], ["O", "4a", 0.1104, 0.3723, 0.5321], ["O", "4a", 0.1452, 0.1262, 0.2726], ["O", "4a", 0.184, 0.3454, 0.9509], ["O", "4a", 0.194, 0.7638, 0.4605], ["O", "4a", 0.1963, 0.5832, 0.0959]], "relaxed_in": "r²SCAN", "starting_structure": "a calculated one from the Materials Project"}, "values": {"refractive_index_at_long_wavelengths": 1.65, "electronic_permittivity": 2.74, "refractive_index_at_589_nm": 1.68, "refractive_index_at_589_nm_by_polarisation": {"along a": 1.67, "along b": 1.67, "along c": 1.68}, "birefringence_at_long_wavelengths": 0.003, "birefringence_at_589_nm": 0.004, "abbe_number": 44, "onset_of_direct_absorption_at_1_per_μm_eV": 5.0, "onset_above_band_gap_eV": 0.59, "onset_of_direct_absorption_at_10_per_μm_eV": 5.56, "direct_absorption_at_589_nm_per_μm": 0, "efficiency_of_an_ideal_solar_cell_0.5_μm_thick_by_direct_absorption_percent": 0.0}, "ground_state": {"method": "r²SCAN", "program": "dft", "energy_above_hull_meV_per_atom": 1, "magnetic_order": "none"}, "notes_on_the_results": {"notes": ["Every transition is moved up by 1.08 eV, which makes the least direct gap 4.49 eV, as in HSE06. The band gap in HSE06 is 4.41 eV, and without phonons nothing is absorbed between the two.", "The transition across r²SCAN's least direct gap, at Γ, is weak: its Kane energy 2|p|²/m is 0.03 eV, as a mean over polarisations (0.03 along a, 0.00 along b and 0.06 along c). That is summed over the 3 transitions within about 0.03 eV of the lowest. The first transition at that point whose mean Kane energy is 1 eV or more lies 0.73 eV higher.", "Direct absorption that is under 1 per μm, but can still matter in a thick piece, begins at the least direct gap of 4.49 eV.", "The polarisations' onsets lie close together: their spread, from where one reaches 1 per μm to where all do, is 0.07 eV.", "Up to 11 eV, the mean ε₂, smoothed by 0.1 eV, has peaks of 1.8 at 6.6 eV and 2.7 at 9.3 eV.", "The onsets share the error of HSE06's gap. In our tests on crystals other than halides to which it gave 4 to 6 eV, HSE06 missed 14 measured band gaps by 0.4 eV on average, nearly always too narrow, and 28 edges of absorption by as much, either way."]}, "run_times": {"this_property": ["HSE06 single point with band energies (64 atoms, 6 k-points, bands at 6 k-points): 64 s on 32 vCPUs (AMD EPYC).", "r²SCAN single point with independent-particle optics (64 atoms, 16 k-points, 8-point k-mesh for the optics, 470 bands, k·p interpolation between the k-points): 94 s on 16 vCPUs (Intel Xeon).", "r²SCAN single point with independent-particle optics (64 atoms, 16 k-points, 1 k-point for the optics, 104 empty bands): 64 s on 16 vCPUs (Intel Xeon).", "Together these used 76 vCPU-minutes."]}}